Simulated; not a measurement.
{"formula": "Cu2FeBr4", "space_group": "I-42m", "property": "refractive index and optical absorption", "method": {"name": "r²SCAN+U+rVV10 by independent particles, moved to HSE06's gap, without excitons, local fields, phonons or spin–orbit coupling", "program": "dft", "known_error": "We have no test on magnets, and in our tests on 54 other crystals with direct gaps over 1.2 eV, it missed the refractive index measured below the gap by 3% on average."}, "notes": ["In a magnet one shift for all transitions is crude, and those within an ion's own shell, which colour many such crystals, are missing. Local fields would lower the index and the absorption most for light polarised perpendicular to its layers. In our tests on four layered semiconductors, that index less the one within the layers was 0.2 to 0.6 too high, so a large birefringence may be half the real one, and a small one many times too small or of the wrong sign.", "The onsets share the error of HSE06's gap. In our tests on 44 magnetic insulators of 3d metals, HSE06 missed the measured gap, mostly an edge of absorption, by 0.7 eV on average, and was usually too wide.", "Coordinates of k are in the reciprocal axes of the conventional cell.", "The remaining notes are on the crystal's structure and ground state.", "r²SCAN binds monovalent Cu in halides too weakly against divalent Cu and the metal, by 0.3 to 0.5 eV for each Cu atom in our tests against measurement. So it makes the real CuCl, CuBr and CuI unstable, and halides with less Cu too stable.", "In our tests on five chlorides and bromides, the gap in r²SCAN with a U was up to 1.5 eV too narrow.", "r²SCAN+U+rVV10 can choose the wrong magnetic order, or give one to a crystal that really has none."], "caution": "The crystal's structure or ground state is in some doubt; see the notes after the results.", "values": {"refractive_index_at_long_wavelengths": 2.02, "electronic_permittivity": 4.07, "refractive_index_at_589_nm": 2.1, "refractive_index_at_589_nm_by_polarisation": {"across c": 2.14, "along c": 2.01}, "birefringence_at_long_wavelengths": 0.094, "birefringence_at_589_nm": 0.128, "abbe_number": null, "onset_of_direct_absorption_at_1_per_μm_eV": 3.09, "onset_above_band_gap_eV": 0.41, "onset_of_direct_absorption_at_10_per_μm_eV": 3.18, "direct_absorption_at_589_nm_per_μm": 0, "efficiency_of_an_ideal_solar_cell_0.5_μm_thick_by_direct_absorption_percent": 4.9}, "structure": {"cell": {"a": 5.642, "c": 10.969}, "sites": [["Cu", "4c", 0, 0.5, 0], ["Fe", "2a", 0, 0, 0], ["Br", "8i", 0.2529, 0.2529, 0.132]], "relaxed_in": "r²SCAN+U+rVV10 (U = 2.5 eV on Fe)", "starting_structure": "a calculated one from the Alexandria database"}, "ground_state": {"method": "r²SCAN+U+rVV10", "program": "dft", "energy_above_hull_meV_per_atom": 90, "magnetic_order": "ferromagnetic", "kind_of_order_is_decided_in_this_method": false}, "notes_on_the_results": {"notes": ["Every transition is moved up by 1.11 eV, which makes the least direct gap 2.70 eV, as in HSE06. That is also its band gap, to within 0.02 eV.", "The transition across r²SCAN+U+rVV10's least direct gap, at the zone-boundary point k = (0.5, 0.5, 0), is forbidden or nearly so: its Kane energy 2|p|²/m is under 0.01 eV. No transition at that point up to 3.0 eV higher has a mean Kane energy of 1 eV.", "Direct absorption that is under 1 per μm, but can still matter in a thick piece, begins at the least direct gap of 2.70 eV.", "Some polarisation reaches 1 per μm at 2.91 eV, and at 3.10 eV all of them do, a spread of 0.18 eV. By axis, it is first reached at 3.10 eV across c and 2.91 eV along c. In between, the strongest absorption falls back to 0.68 per μm, at 3.01 eV.", "Up to 10 eV, the mean ε₂, smoothed by 0.1 eV, has peaks of 2.2 at 3.9 eV, 1.4 at 5.2 eV and 6.5 at 9.7 eV.", "The mean index rises by 0.0822 from 656 to 486 nm, for an Abbe number of 13.4, which doesn't count, since the crystal absorbs at or near those wavelengths.", "Sunlight (AM1.5G) offers 4.1 mA/cm² above the band gap of 2.68 eV, of which a film 500 nm thick on a mirror, with no reflection at its front, absorbs 2.2. With only the radiative loss of a perfect absorber with that gap, a film's efficiency would be 4.9%.", "The remaining notes are on the crystal's structure and ground state.", "The magnetic order is undecided, since the lowest states are too close to rank with confidence.", "The gap depends on the order: in r²SCAN+U+rVV10 and on the same k-points, another state, with opposed spins and no net moment, has a gap that is 0.11 eV wider."]}, "run_times": {"this_property": ["HSE06 single point with band energies (7 atoms, 75 k-points, bands at 4 k-points, spin-polarised): 22 s on 16 vCPUs (AMD EPYC).", "r²SCAN+U+rVV10 single point with independent-particle optics (7 atoms, 8×8×8 k-mesh, 81 bands, k·p interpolation between the k-points, spin-polarised): 23 s on 16 vCPUs (AMD EPYC).", "r²SCAN+U+rVV10 single point with independent-particle optics (7 atoms, 8×8×8 k-mesh, 1 k-point for the optics, 18 empty bands, spin-polarised): 22 s on 16 vCPUs (AMD EPYC).", "Together these used 18 vCPU-minutes."]}}